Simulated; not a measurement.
{"formula": "YNiNpO6", "space_group": "P-31c", "property": "magnetic ground state among collinear orders", "method": {"name": "r²SCAN+U (U = 2.4 eV on Ni and 1 eV on Np)", "program": "dft", "known_error": "On oxides and halides with a U in our tests, it told rightly whether a magnet has a net moment or is an antiferromagnet in 158 of 184, missed measured ordered moments by 0.3 μB on average, and gave an order to 10 of 11 that really have none."}, "notes": ["The moments are spins alone, and a site's is that within a sphere whose radius is about 0.4 of its atom's shortest bond.", "The values with spin–orbit coupling rest on a further run, with no atom moved and the spins started along c. All the others leave it out.", "In our tests on oxides of divalent Mn or Ni, the gap in r²SCAN with a U was mostly too narrow, by up to 1.8 eV.", "With spin–orbit coupling a gap in r²SCAN+U is usually too narrow, so it needn't be nearer the real one than the gap without."], "caution": "Some of these results are doubtful; see the notes after them.", "values": {"magnetic_order": "antiferromagnetic", "kind_of_order_is_decided_in_this_method": false, "net_moment_μB_per_formula_unit": 0.0, "site_moments_μB": {"Ni": [1.67, -1.67], "O": [0.04, -0.04]}, "with_spin_orbit": {"sizes_of_spin_moments_μB": {"Ni": 1.66}}, "without_it_on_the_same_k_points": {"sizes_of_spin_moments_μB": {"Ni": 1.67}}, "list_of_orders": [{"order": "the ground state's order (spins opposed in none of the Ni–Ni pairs at 5.24 Å and all at 5.81 Å)", "energy_meV_per_magnetic_atom": -0.5}, {"order": "spins opposed in none of the Ni–Ni pairs at 5.24 Å and half at 5.81 Å", "energy_meV_per_magnetic_atom": -0.3}, {"order": "parallel spins", "energy_meV_per_magnetic_atom": 0}, {"order": "spins opposed in 2/3 of the Ni–Ni pairs at 5.24 Å and 1/3 at 5.81 Å", "energy_meV_per_magnetic_atom": 0.5}]}, "structure": {"cell": {"a": 5.243, "c": 9.915}, "sites": [["Y", "2b", 0, 0, 0], ["Ni", "2c", "1/3", "2/3", 0.25], ["Np", "2d", "2/3", "1/3", 0.25], ["O", "12i", 0.0075, 0.3534, 0.6373]], "relaxed_in": "r²SCAN+U (U = 2.4 eV on Ni and 1 eV on Np)", "starting_structure": "a calculated one from the Alexandria database"}, "ground_state": {"method": "r²SCAN+U", "program": "dft", "energy_above_hull_meV_per_atom": 67}, "notes_on_the_results": {"notes": ["By their coarse meshes of k-points, the list's energies can be several meV off.", "The magnetic order is undecided, since the lowest states are too close to rank with confidence. One of them has a net moment of 2.0 μB per formula unit, and the values are for another. Spins are parallel out to 5.24 Å, and opposed in all of the Ni–Ni pairs at 5.81 Å and in all at 7.82 Å. The spins form alternating (001) layers, 5.0 Å apart.", "This is the lowest state found from seven collinear starts. The list's distances and energies, per Ni, are from rougher runs with fewer k-points, on the structure relaxed from parallel spins. With the full k-points, and relaxed only where that promised a gain, this state lies 0.5 meV per Ni below parallel spins. Relaxing this order promised next to no gain, so its structure is the one to which the parallel start relaxed. The gap depends on the order: in r²SCAN+U and on the same k-points, another state, with a net moment of 2.0 μB per formula unit, has a gap that is 0.07 eV narrower. The list leaves out further states, from +0.6 up."]}}